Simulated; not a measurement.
{"formula": "Na3BN2", "space_group": "P2_1/c", "property": "large polarons", "method": {"name": "r²SCAN, by Fröhlich's model and Feynman's solution of it, from the band masses, the Born charges and the vibrations at Γ", "program": "our DFT code", "known_error": "In our tests on six simple semiconductors and halides, the electrons' coupling lay within 20% of the value that follows from measurements in five (listed by Devreese, arXiv:cond-mat/0004497) and was half of it in CuCl (whose measured phonon we took from memory), and holes, edges of d or f bands and compounds of Pb, Bi or Po weren't tested."}, "notes": ["Masses are in electron masses, at the polar phonons' energy from each band edge, and α is the Fröhlich coupling. The model leaves out short-range forces, which can trap a carrier whatever its α.", "Here k is in the reciprocal vectors of the cell that is given.", "The remaining notes are on the crystal's structure and ground state.", "The gap in r²SCAN is typically 20 to 30% too narrow, by our tests."], "caution": "Some of these results are doubtful; see the notes after them.", "values": {"electron_frohlich_coupling": 2.2, "electron_polaron_binding_meV": 109, "electron_polaron_mass_m_e": 0.7, "hole_frohlich_coupling": 6.07, "hole_polaron_binding_meV": null, "hole_polaron_mass_m_e": null, "mean_longitudinal_polar_phonon_meV": 48}, "structure": {"cell": {"a": 5.679, "b": 7.887, "c": 7.819, "beta": 111.3}, "sites": [["Na", "4e", 0.24, 0.0206, 0.378], ["Na", "4e", 0.2513, 0.032, 0.9917], ["Na", "4e", 0.258, 0.7084, 0.1865], ["B", "4e", 0.2141, 0.178, 0.6764], ["N", "4e", 0.0097, 0.2204, 0.1296], ["N", "4e", 0.4173, 0.075, 0.7236]], "relaxed_in": "r²SCAN", "starting_structure": "a measured one from the Crystallography Open Database"}, "ground_state": {"method": "r²SCAN", "program": "our DFT code", "energy_above_hull_meV_per_atom": 0, "magnetic_order": "none"}, "notes_on_the_results": {"notes": ["ε∞ is 3.06 and ε₀ is 7.24, and 1/ε∞ − 1/ε₀, as a mean over directions, is 0.188. The longitudinal polar modes that screen most lie between 37 and 48 meV.", "Electrons, at Γ: the conductivity mass is 0.46, and α uses ⟨√m⟩² = 0.46. Summed over the polar modes, α is 2.20, and with a mean phonon of 48 meV the length √(ħ/2mω) is 13.1 Å. The polaron is bound by 109 meV, and its mass is 0.70.", "Holes, at the zone-boundary point k = (0.5, 0, 0): the conductivity mass is 3.4, and α uses ⟨√m⟩² = 3.5. Summed over the polar modes, α is 6.07, and with a mean phonon of 48 meV the length √(ħ/2mω) is 4.8 Å. The polaron is bound by 327 meV, and its mass is 28. The polaron's binding and mass count as no value, since so strongly coupled a carrier may well trap itself and hop, which a large polaron's model doesn't describe.", "The remaining notes are on the crystal's structure and ground state.", "Only estimates put some other structures of this formula higher, so one may still be lower. They rest on stored DFT results in ABINIT's r²SCAN and our DFT code's r²SCAN+rVV10, shifted by a fit to the scale of our DFT code's r²SCAN. Only the shift depends on structures that a learned potential relaxed."]}, "run_times": {"this_property": ["Our DFT code, r²SCAN DFPT Γ-point phonons, permittivity and Born charges with their ground state (24 atoms, 48 k-points, further k-points of its own for the field's response): 78 s on 16 vCPUs (AMD EPYC).", "Our DFT code, r²SCAN single point with band energies, 2 runs (24 atoms, 36 k-points, bands at 105 k-points): 12 to 14 s each on 16 vCPUs (AMD EPYC).", "Together these used 28 vCPU-minutes."]}}